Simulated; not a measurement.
{"formula": "C11H13N2O5PZn", "space_group": "P2_1", "property": "band gap", "method": {"name": "HSE06, without phonons or spin–orbit coupling, but for the values that name the coupling", "program": "dft"}, "notes": ["HSE06's band edges were sought on its k-mesh, at points where the ground state's bands lie at or near their edges, and where its own levels pointed to a narrower gap. So a place that symmetry doesn't fix is usually taken from those bands, and is only rough.", "Coordinates of k are in the reciprocal axes of the conventional cell."], "structure": {"cell": {"a": 9.142, "b": 5.114, "c": 13.678, "beta": 99.61}, "sites": [["N", "2a", 0.0461, 0, 0.396], ["N", "2a", 0.2171, 0.5588, 0.0679], ["H", "2a", 0.0249, 0.3552, 0.5931], ["H", "2a", 0.0321, 0.5714, 0.7578], ["H", "2a", 0.1128, 0.2406, 0.1226], ["H", "2a", 0.1447, 0.8862, 0.6014], ["H", "2a", 0.1734, 0.4991, -0.0033], ["H", "2a", 0.1846, 0.7053, 0.2635], ["H", "2a", 0.22, 0.7595, 0.0696], ["H", "2a", 0.32, 0.4749, 0.2476], ["H", "2a", 0.3252, 0.4949, 0.0853], ["H", "2a", 0.3424, 0.1543, 0.6993], ["H", "2a", 0.3835, 0.625, 0.4452], ["H", "2a", 0.4572, 0.524, 0.6217], ["H", "2a", 0.4613, 0.0004, 0.221], ["Zn", "2a", 0.3309, 0.0889, 0.9096], ["C", "2a", 0.0264, 0.0819, 0.886], ["C", "2a", 0.0458, 0.127, 0.3072], ["C", "2a", 0.1248, 0.4497, 0.1376], ["C", "2a", 0.1511, 0.11, 0.4674], ["C", "2a", 0.1512, 0.3213, 0.3193], ["C", "2a", 0.1943, 0.0477, 0.5674], ["C", "2a", 0.2, 0.4994, 0.2445], ["C", "2a", 0.2189, 0.3159, 0.4215], ["C", "2a", 0.3054, 0.1997, 0.6217], ["C", "2a", 0.3303, 0.4653, 0.478], ["C", "2a", 0.3716, 0.407, 0.5776], ["P", "2a", 0.504, 0.5927, 0.869], ["O", "2a", 0.032, 0.3074, 0.9201], ["O", "2a", 0.1353, 0.9476, 0.8666], ["O", "2a", 0.3575, 0.0345, 0.0543], ["O", "2a", 0.3646, 0.4557, 0.8892], ["O", "2a", 0.4813, 0.8889, 0.8571]], "relaxed_in": "r²SCAN+rVV10", "starting_structure": "a measured one from the Crystallography Open Database"}, "values": {"band_gap_eV": 4.24, "gap_type": "indirect", "valence_top_at": "near k = (0.5, 0.46, −0.08)", "conduction_bottom_at": "near k = (0, 0.38, 0.08)", "least_direct_gap_eV": 4.27, "least_direct_gap_at": "near k = (0.01, 0.43, 0.01)", "band_gap_with_spin_orbit_eV": 4.24}, "ground_state": {"method": "r²SCAN+rVV10", "program": "dft", "energy_above_hull_meV_per_atom": 164, "band_gap_eV": 3.51, "magnetic_order": "none"}, "notes_on_the_results": {"notes": ["Spin–orbit coupling doesn't change the gap in r²SCAN on this structure, and so is taken not to change HSE06's."], "on_the_method": {"known_error": "In our tests on crystals other than halides to which it gave 4 to 6 eV, HSE06 missed 14 measured band gaps by 0.4 eV on average, nearly always too narrow, and 28 edges of absorption by as much, either way."}}, "run_times": {"this_property": ["HSE06 single point with band energies (66 atoms, 8 k-points, bands at 8 k-points): 2.2 min on 16 vCPUs (AMD EPYC).", "r²SCAN single point, 2 runs (66 atoms): 12 s (18 k-points) and 30 s (72 k-points) on 16 vCPUs (AMD EPYC).", "r²SCAN single point with band energies, 3 runs (66 atoms, 18 k-points): from 32 s (bands at 23 k-points) to 46 s (bands at 43 k-points) on 16 vCPUs (AMD EPYC), summing to 2.0 min.", "r²SCAN+SOC single point with band energies (66 atoms, 18 k-points, with a search for the band edges over many further k-points): 3.7 min on 16 vCPUs (AMD EPYC).", "Together these used 2.3 vCPU-hours.", "Of these, the runs added for a study of the band edges with spin–orbit coupling (methods run: r²SCAN, r²SCAN+SOC) used 1.7 vCPU-hours.", "A calculation may also rest on runs that weren't added for it."]}}